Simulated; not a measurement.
{"formula": "(NH4)2Mn(H2P2O7)2·2H2O", "space_group": "P-1", "property": "refractive index and optical absorption", "method": {"name": "r²SCAN+U+rVV10 by independent particles, moved to HSE06's gap, without excitons, local fields, phonons or spin–orbit coupling", "program": "dft", "known_error": "We have no test on magnets, and in our tests on 54 other crystals with direct gaps over 1.2 eV, it missed the refractive index measured below the gap by 3% on average."}, "notes": ["In a magnet one shift for all transitions is crude, and those within an ion's own shell, which colour many such crystals, are missing.", "The onsets share the error of HSE06's gap. We have no test on such salts of divalent manganese, and in our tests on ten ionic halides without moments, to which it gave 4 to 6 eV, HSE06 was 1.1 to 2.6 eV narrower than the measured band gap.", "The remaining notes are on the crystal's structure and ground state.", "In our tests on oxides of divalent Mn or Ni, the gap in r²SCAN with a U was mostly too narrow, by up to 1.8 eV.", "r²SCAN+U+rVV10 can choose the wrong magnetic order, or give one to a crystal that really has none."], "caution": "The crystal's structure or ground state is in some doubt; see the notes after the results.", "values": {"refractive_index_at_long_wavelengths": 1.54, "electronic_permittivity": 2.36, "refractive_index_at_589_nm": 1.55, "refractive_index_at_589_nm_by_polarisation": {"at 39° from a": 1.53, "at 45° from b": 1.54, "at 20° from c": 1.57}, "birefringence_at_long_wavelengths": 0.046, "birefringence_at_589_nm": 0.047, "abbe_number": 81, "onset_of_direct_absorption_at_1_per_μm_eV": 7.17, "onset_above_band_gap_eV": 1.94, "onset_of_direct_absorption_at_10_per_μm_eV": 8.68, "direct_absorption_at_589_nm_per_μm": 0, "efficiency_of_an_ideal_solar_cell_0.5_μm_thick_by_direct_absorption_percent": 0.0}, "structure": {"cell": {"a": 6.946, "b": 7.309, "c": 7.82, "alpha": 78.63, "beta": 69.38, "gamma": 87.04}, "sites": [["N", "2i", 0.4175, 0.7835, 0.1973], ["H", "2i", 0.1099, 0.2162, 0.6482], ["H", "2i", 0.1233, 0.3464, 0.785], ["H", "2i", 0.2487, 0.4723, 0.035], ["H", "2i", 0.3229, 0.8933, 0.1794], ["H", "2i", 0.3521, 0.6617, 0.1949], ["H", "2i", 0.4373, 0.7727, 0.3236], ["H", "2i", 0.4119, 0.2203, 0.4365], ["H", "2i", 0.4421, 0.1931, 0.9083], ["Mn", "1a", 0, 0, 0], ["P", "2i", 0.153, 0.2346, 0.267], ["P", "2i", 0.267, 0.7096, 0.7359], ["O", "2i", 0.0498, 0.2398, 0.7754], ["O", "2i", 0.0893, 0.7355, 0.645], ["O", "2i", 0.1936, 0.1127, 0.1229], ["O", "2i", 0.2187, 0.1599, 0.4301], ["O", "2i", 0.2439, 0.5123, 0.8459], ["O", "2i", 0.2553, 0.4312, 0.1678], ["O", "2i", 0.2631, 0.8608, 0.8413], ["O", "2i", 0.4579, 0.7302, 0.5517]], "relaxed_in": "r²SCAN+U+rVV10 (U = 1.7 eV on Mn)", "starting_structure": "a measured one from the Crystallography Open Database"}, "ground_state": {"method": "r²SCAN+U+rVV10", "program": "dft", "energy_above_hull_meV_per_atom": 5, "magnetic_order": "ferromagnetic", "kind_of_order_is_decided_in_this_method": false}, "notes_on_the_results": {"notes": ["Every transition is moved up by 1.21 eV, which makes the least direct gap 5.23 eV, as in HSE06. That is also its band gap.", "The transition across r²SCAN+U+rVV10's least direct gap, at Γ, is forbidden or nearly so: its Kane energy 2|p|²/m is under 0.01 eV. The first transition at that point whose mean Kane energy is 1 eV or more lies 2.86 eV higher.", "Direct absorption that is under 1 per μm, but can still matter in a thick piece, begins at the least direct gap of 5.23 eV.", "Some polarisation reaches 1 per μm at 7.05 eV, and at 7.34 eV all of them do, a spread of 0.29 eV. The first polarisation lies at 30° from b and the last at 31° from a, 77° apart.", "The remaining notes are on the crystal's structure and ground state.", "Its volume ends 5% smaller than in the measured structure from which it began. The calculation leaves out thermal and zero-point expansion.", "The magnetic order is undecided, since the lowest states are too close to rank with confidence.", "The gap depends on the order: in r²SCAN+U+rVV10 and on the same k-points, another state, with opposed spins and no net moment, has a gap that is 0.08 eV wider."]}, "run_times": {"this_property": ["HSE06 single point with band energies (39 atoms, 18 k-points, bands at 6 k-points, spin-polarised): 46 s on 16 vCPUs (AMD EPYC).", "r²SCAN+U+rVV10 single point with independent-particle optics (39 atoms, 120 k-points, 60-point k-mesh for the optics, 177 bands, k·p interpolation between the k-points, spin-polarised): 71 s on 16 vCPUs (AMD EPYC).", "r²SCAN+U+rVV10 single point with independent-particle optics (39 atoms, 120 k-points, 1 k-point for the optics, 63 empty bands, spin-polarised): 88 s on 16 vCPUs (AMD EPYC).", "Together these used 55 vCPU-minutes."]}}